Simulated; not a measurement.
{"formula": "Fe2BP3O12", "space_group": "P6_3/m", "property": "magnetic ground state among collinear orders", "method": {"name": "r²SCAN+U (U = 2.5 eV on Fe)", "program": "dft", "known_error": "On oxides and halides with a U in our tests, it told rightly whether a magnet has a net moment or is an antiferromagnet in 158 of 184, missed measured ordered moments by 0.3 μB on average, and gave an order to 10 of 11 that really have none. Its competing phases and elements may have used one too. Put on one zero, their energies agreed within 0.13 meV per atom in nine of ten, but about one magnetic run in fifty ended in another state."}, "notes": ["The moments are spins alone, and a site's is that within a sphere whose radius is about 0.4 of its atom's shortest bond.", "A label such as O3 counts that element's sites, in the structure's order.", "In our tests on oxides, the gap in r²SCAN with a U missed measured ones by 0.5 eV on average, and was about as often too wide as too narrow."], "caution": "Some of these results are doubtful; see the notes after them.", "structure": {"cell": {"a": 8.037, "c": 7.44}, "sites": [["Fe", "4f", "1/3", "2/3", 0.0485], ["B", "2a", 0, 0, 0.25], ["P", "6h", 0.3601, 0.0452, 0.25], ["O", "6h", 0.0577, 0.1903, 0.25], ["O", "6h", 0.1251, 0.5219, 0.25], ["O", "12i", 0.1629, 0.7298, 0.5798]], "relaxed_in": "r²SCAN+U (U = 2.5 eV on Fe)", "starting_structure": "a measured one from the Crystallography Open Database"}, "values": {"magnetic_order": "antiferromagnetic", "kind_of_order_is_decided_in_this_method": true, "net_moment_μB_per_formula_unit": 0.0, "site_moments_μB": {"Fe": [4.02, -4.02], "O3": [0.08, -0.08]}, "list_of_orders": [{"order": "the ground state's order (spins opposed in all of the Fe–Fe pairs at 3.00 Å, all at 4.44 Å and none at 4.70 Å)", "energy_meV_per_magnetic_atom": -10.1}, {"order": "spins opposed in none of the Fe–Fe pairs at 3.00 Å, all at 4.44 Å and half at 4.70 Å", "energy_meV_per_magnetic_atom": -8.8}, {"order": "spins opposed in none of the Fe–Fe pairs at 3.00 Å, none at 4.44 Å and all at 4.70 Å", "energy_meV_per_magnetic_atom": -7.9}, {"order": "spins opposed in all of the Fe–Fe pairs at 3.00 Å, all at 4.44 Å and 1/3 at 4.70 Å", "energy_meV_per_magnetic_atom": -7.6}, {"order": "parallel spins", "energy_meV_per_magnetic_atom": 0}]}, "ground_state": {"method": "r²SCAN+U", "program": "dft", "energy_above_hull_meV_per_atom": 0}, "notes_on_the_results": {"notes": ["By their coarse meshes of k-points, the list's energies can be several meV off.", "Spins are opposed in all of the Fe–Fe pairs at 3.00 Å. The spins form alternating (111) layers, 1.8 Å apart.", "This is the lowest state found from 12 collinear starts. The list's distances and energies, per Fe, are from rougher runs with fewer k-points, on the structure relaxed from parallel spins. With the full k-points, and relaxed only where that promised a gain, this state lies 10.0 meV per Fe below parallel spins. Relaxing this order promised next to no gain, so its structure is the one to which the parallel start relaxed. The list leaves out further states, from −5.3 up."]}}